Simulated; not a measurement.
{"formula": "BaSrZn2O2Te2", "space_group": "P3m1", "property": "band gap", "method": {"name": "HSE06, without phonons or spin–orbit coupling, but for the values that name the coupling", "program": "dft", "known_error": "In our tests on 150 semiconductors to which it gave 1 to 4 eV, HSE06 missed the measured gap by 0.3 eV on average, and was up to about 1 eV too narrow in ionic ones."}, "notes": ["The change that spin–orbit coupling makes to the gap is from HSE06 made self-consistent with it.", "In our tests on 16 gaps under 4 eV, HSE06 with the coupling was 0.2 eV narrower than measured on average, and it can be 1 eV narrower in an ionic crystal."], "structure": {"cell": {"a": 4.253, "c": 12.599}, "sites": [["Ba", "1a", 0, 0, 0], ["Sr", "1b", "1/3", "2/3", 0.5003], ["Zn", "1c", "2/3", "1/3", 0.3066], ["Zn", "1c", "2/3", "1/3", 0.7916], ["O", "1c", "2/3", "1/3", 0.4566], ["O", "1c", "2/3", "1/3", 0.942], ["Te", "1a", 0, 0, 0.7074], ["Te", "1b", "1/3", "2/3", 0.222]], "relaxed_in": "r²SCAN", "starting_structure": "a calculated one from the Open Quantum Materials Database"}, "values": {"band_gap_eV": 2.96, "gap_type": "direct", "valence_top_at": "Γ", "conduction_bottom_at": "Γ", "least_direct_gap_eV": 2.96, "band_gap_with_spin_orbit_eV": 2.68, "least_direct_gap_with_spin_orbit_eV": 2.68}, "ground_state": {"method": "r²SCAN", "program": "dft", "energy_above_hull_meV_per_atom": 29, "band_gap_eV": 2.54, "band_gap_with_spin_orbit_eV": 2.29, "magnetic_order": "none"}, "run_times": {"this_property": ["HSE06 single point with band energies (8 atoms, 54 k-points, bands at 2 k-points): 29 s on 16 vCPUs (AMD EPYC).", "HSE06 single point (8 atoms, 36 k-points): 13 s on 16 vCPUs (AMD EPYC).", "HSE06+SOC single point (8 atoms, 36 k-points): 46 s on 16 vCPUs (AMD EPYC).", "Together these used 23 vCPU-minutes."]}}